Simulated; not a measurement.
{"formula": "NaLaMgTeO6", "space_group": "P2_1/m", "property": "Seebeck coefficient against doping and temperature", "of": {"carriers": "holes"}, "method": {"name": "Boltzmann equation at a constant relaxation time, on HSE06's bands with spin–orbit coupling, as our own script fitted them to its levels and r²SCAN's", "program": "The DFT code and BoltzTraP2 26.3.1", "known_error": "In our only tests with gaps over 1 eV in r²SCAN, on three oxides and TiCoSb, whose gaps reach 2.2 eV, it fell short of all 14 measured coefficients, typically by a third."}, "notes": ["BoltzTraP2 interpolated the bands from 251 k-points that symmetry leaves distinct, and misses further points near the edges by about 2 meV.", "Each mass is that of one parabolic band with as many holes and the same conductivity or Seebeck coefficient.", "The values without an axis are for grains of all orientations side by side. In so low a symmetry the axes are the conductivity's principal ones, which are found anew at each doping and temperature.", "While one sign of carrier conducts, the coefficient depends on how the relaxation time changes with energy, and not on its length. The second set of values has scattering in proportion to the density of states, which in doped crystals missed measurements by more, nearly always falling short, and sometimes had the wrong sign.", "Doping only moves the Fermi level in the static crystal's bands, which is crude at 10²¹ per cm³. Phonon drag and polarons are left out, and whether the crystal can be so doped or so heated isn't calculated.", "The remaining notes are on the crystal's structure and ground state.", "The gap in r²SCAN is typically 20 to 30% too narrow, by our tests."], "caution": "Some of these results are doubtful; see the notes after them.", "structure": {"cell": {"a": 5.569, "b": 5.542, "c": 7.86, "beta": 90.29}, "sites": [["Na", "2e", 0.2364, 0.25, 0.4993], ["La", "2e", 0.2451, 0.25, 0.0012], ["Mg", "2e", 0.7484, 0.25, 0.2682], ["Te", "2e", 0.7445, 0.25, 0.7434], ["O", "2e", 0.6695, 0.25, 0.5132], ["O", "2e", 0.8069, 0.25, 0.9931], ["O", "4f", 0.0162, 0.5051, 0.2662], ["O", "4f", 0.4951, 0.509, 0.2008]], "relaxed_in": "r²SCAN", "starting_structure": "a calculated one from the Materials Project"}, "values": {"net_doping_per_cm3": [1e+18, 1e+19, 1e+20, 1e+21], "seebeck_coefficient_microvolt_per_K": {"300 K": [703, 505, 310, 138], "600 K": [798, 600, 403, 212], "900 K": [842, 644, 445, 249]}, "seebeck_coefficient_with_scattering_by_density_of_states_microvolt_per_K": {"300 K": [632, 434, 238, 67], "600 K": [734, 536, 338, 152], "900 K": [793, 595, 397, 205]}, "seebeck_coefficient_by_axis_microvolt_per_K": {"best conducting": {"300 K": [705, 507, 311, 139], "600 K": [806, 608, 411, 221], "900 K": [851, 653, 455, 259]}, "second": {"300 K": [697, 499, 303, 128], "600 K": [785, 586, 389, 196], "900 K": [827, 629, 431, 235]}, "third": {"300 K": [709, 511, 317, 148], "600 K": [799, 601, 403, 210], "900 K": [837, 639, 441, 244]}}, "conductivity_over_relaxation_time_1e18_per_ohm_m_s": {"300 K": [0.013, 0.13, 1.2, 10], "600 K": [0.0083, 0.083, 0.82, 7.5], "900 K": [0.0063, 0.063, 0.62, 5.9]}, "conductivity_over_relaxation_time_by_axis_1e18_per_ohm_m_s": {"best conducting": {"300 K": [0.018, 0.18, 1.8, 14], "600 K": [0.012, 0.12, 1.2, 11], "900 K": [0.0096, 0.096, 0.95, 9.1]}, "second": {"300 K": [0.012, 0.12, 1.2, 9.4], "600 K": [0.0073, 0.073, 0.72, 6.4], "900 K": [0.0051, 0.051, 0.51, 4.7]}, "third": {"300 K": [0.0081, 0.08, 0.79, 6.7], "600 K": [0.0055, 0.055, 0.55, 5.0], "900 K": [0.0041, 0.041, 0.41, 3.8]}}, "fermi_level_below_the_valence_band_top_eV": {"300 K": [-0.15, -0.09, -0.03, 0.05], "600 K": [-0.37, -0.25, -0.13, 0.0], "900 K": [-0.61, -0.43, -0.25, -0.06]}, "conductivity_mass_in_electron_masses": {"300 K": [2.2, 2.2, 2.3, 2.8], "600 K": [3.4, 3.4, 3.4, 3.8], "900 K": [4.5, 4.5, 4.5, 4.8]}, "seebeck_mass_in_electron_masses": {"300 K": [5.1, 5.1, 5.1, 5.4], "600 K": [5.3, 5.3, 5.3, 5.3], "900 K": [4.9, 4.9, 4.9, 4.9]}, "highest_power_factor_over_relaxation_time_1e10_W_per_m_K2_s": {"300 K": 20, "600 K": 33, "900 K": 37}, "doping_at_that_power_factor_per_cm3": {"300 K": 8e+20, "600 K": 1e+21, "900 K": 1e+21}, "seebeck_coefficient_at_that_power_factor_microvolt_per_K": {"300 K": 155, "600 K": 212, "900 K": 249}, "gap_of_these_bands_eV": 4.72}, "ground_state": {"method": "r²SCAN", "program": "dft", "energy_above_hull_meV_per_atom": 0, "magnetic_order": "none"}, "notes_on_the_results": {"notes": ["The bands are r²SCAN's, corrected by a fit to HSE06's own levels at 38 k-points. Near the edges the fit misses a point that is left out of it by about 4 meV, on average.", "The bands have a gap of 4.72 eV, against a gap of 3.66 eV in r²SCAN with spin–orbit coupling. HSE06 places f bands only roughly, so these results would be unreliable if the narrow f bands of La lay near a band edge, which this calculation doesn't tell.", "Within 0.3 eV of their top, the valence bands have maxima at a point near k = (0.5, 0.36, 0) (2 valleys), at the zone-boundary point k = (0, 0, 0.5) (one valley), at Γ (one valley, 0.04 eV lower), at Γ (one valley, 0.09 eV lower) and further off at other points. Here k is in the reciprocal axes of the conventional cell. Valleys with a barrier of under 15 meV between them count as one.", "The highest power factor is sought among the dopings of 10¹⁷ to 10²¹ per cm³ that give the coefficient the carriers' own sign, and leave the Fermi level within 0.5 eV of the gap. At 600 and 900 K it is still rising at one of those limits."]}, "run_times": {"this_property": ["r²SCAN+SOC single point with band energies, 6 runs (20 atoms, 36 k-points): from 15 s (bands at 8 k-points) to 46 s (bands at 92 k-points) on 16 vCPUs (AMD EPYC), summing to 3.0 min.", "Gaussian-process model of a hybrid's correction to the bands, 3 runs: 3 s each on 4 vCPUs (AMD EPYC), summing to 9 s.", "HSE06+SOC single point with band energies, 3 runs (20 atoms, 18 k-points, light settings): from 92 s to 1.9 min (both of those: bands at 9 k-points) on 16 vCPUs (AMD EPYC), summing to 5.2 min.", "BoltzTraP2, band interpolation and Boltzmann transport (20 atoms, 14 bands, 251 irreducible k-points): 9 s on 4 vCPUs (AMD EPYC).", "BoltzTraP2, band interpolation and search for valleys (20 atoms, 14 bands, 251 irreducible k-points): 4 s on 4 vCPUs (AMD EPYC).", "Together these used 2.2 vCPU-hours."]}}